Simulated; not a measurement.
{"reaction": "WI → W + I", "what": "Loss of I from tungsten monoiodide as a radical, in the gas", "about": "Each species is calculated as one uncharged molecule in vacuum, in its lowest form found, whatever its form in a real solid, liquid or vapour. Molecules are chosen to fill series, and some have never been made.", "series": ["Loss of I from MI as a radical, in the gas", "Loss of X from WX as a radical, in the gas", "Loss of I from WIₙ as a radical, in the gas"], "method": {"program": "The DFT code, in Gaussian basis sets, with all electrons and scalar relativity (X2C).", "structures": "Shapes, conformers and spins were searched with the learned potential OrbMol-v2. The lowest few of each spin were then relaxed in PBE0-D3(BJ), which also gave the harmonic vibrations. That used x2c-TZVPPall on C and H, and the energies' basis on other atoms.", "energies": "Single points on those structures, each with a search for lower electronic states, in x2c-TZVPPall (quadruple zeta from K on) with added diffuse functions, and with no counterpoise correction. Open shells are unrestricted, and so is a singlet where that lowers it. Each species has the spin that is lowest in ωB97M-V, which is the main method. ωB97M(2) is a double hybrid. Its second-order term can fail badly for a partly filled d shell, above all in the first row.", "CCSD(T)": "On restricted Hartree–Fock orbitals, in x2c-TZVPPall, plus MP2's change on going to x2c-QZVPPall with added diffuse functions. Hf to Hg instead have cc-pwCVTZ-PP and cc-pwCVQZ-PP, with core potentials. The valence is correlated, with any shells just under it, and the rest is frozen. It isn't extrapolated to a complete basis.", "thermal_terms": "An ideal gas at 1 bar, of rigid rotors with PBE0-D3(BJ)'s unscaled harmonic vibrations. The entropy of modes under about 100 cm⁻¹ is damped by Grimme's formula. Only one conformer counts, so entropies and free energies of floppy molecules are rough. All the methods share these terms, and the spin–orbit shift.", "charges_and_bond_orders": "Intrinsic charges and spin populations come from the DFT code's own form of intrinsic atomic orbitals, and bond orders are Wiberg–Mayer indices in similar orbitals.", "spin_orbit_coupling": "Its shift is that of self-consistent two-component PBE0, in a triple-zeta basis with spin–orbit core potentials on heavy atoms. A light degenerate radical has its first-order lowering instead, and a free F, Cl or Br atom has its hydride's shift plus that lowering (an atom's from the DFT code's built-in PBE atom)."}, "check_against_measurements": "On 30 measured transition metals' bond enthalpies (nearly all to F, Cl or methyl, and none of them to Zr or Hf), ωB97M-V is off by a mean of 18 kJ/mol (4.8%), and passes the marks that were set beforehand. Its changes between like molecules are 23% off, and 47 of the 49 clear ones have the right sign. The other methods' mean errors are PBE0-D3(BJ) 3.7%, r²SCAN-D4 6.2%, ωB97M(2) 5.3%, CCSD(T) 3.8% on 25. CCSD(T)'s leaves out 1 case with a free Cu atom or opposed spins, withheld by a rule made after this check showed that such values can be far off.", "check_of_the_search": "Of 139 random reactions that were searched again, with 2.5 times the effort and other random starts, 0 of 263 species and 2 of 32 saddles came out over 4 kJ/mol lower. The largest fall in a barrier was 41 kJ/mol (13%). The reaction enthalpies moved by a mean of 0.1 kJ/mol (0.04%). That leaves out 1 whose repeat hadn't ended.", "doubts": ["Some of these results are doubtful; see the notes after them."], "products_less_reactants": {"enthalpy_at_298_K_kJ_per_mol": {"ωB97M-V": 270.4, "PBE0-D3(BJ)": 275.2, "r²SCAN-D4": 275.3, "ωB97M(2)": 289.4, "CCSD(T)": 275.6}, "agreement": "The 5 values agree on its sign. They span 19 kJ/mol, or 7% of ωB97M-V's.", "its_parts_kJ_per_mol": {"ωB97M-V electronic energy": 297.0, "spin–orbit shift": -27.6, "PBE0-D3(BJ) zero-point energy": -1.2, "heating to 298 K": 2.3}, "PBE0-D3(BJ)_entropy_at_298_K_J_per_mol_K": 86, "ωB97M-V_Gibbs_energy_at_1_bar_kJ_per_mol": {"298 K": 245, "500 K": 227, "700 K": 209}, "D3(BJ)_dispersion's_part_of_PBE0's_value_kJ_per_mol": 4.6}, "the_broken_bond_in_PBE0-D3(BJ)": {"ligand": "I", "distances_Å": {"W–I": 2.604}, "bond_order": 1.07, "relaxed_force_constant_N_per_m": 179, "ligand's_intrinsic_charge_e": -0.34, "ligand's_Bader_charge_e": -0.46, "electronic_energy_to_part_the_unrelaxed_fragments_kJ_per_mol": 301, "their_relaxation_afterwards_kJ_per_mol": {"the rest": 0, "the ligand": 0}}, "ceilings_on_the_rate": {"method": "A rough ceiling, as no path was searched: the equilibrium constant, times the rate at which the two products would rejoin if every collision of hard spheres 5 Å across did so, and at most kT/h. A barrier to rejoining, a change of spin or the need to line up makes the real rate lower, perhaps by powers of ten. It's the forward rate alone, in the high-pressure limit, so a small molecule at a reactor's pressure can be far slower, and a surface far faster. The rates aren't checked against measurements, and an error of 10 kJ/mol changes one 8-fold at 300 °C. The methods share their entropies, whose error can be tenfold too, and isn't in the spread.", "200 °C": {"log10_of_the_rate_per_s": {"ωB97M-V": -15.7, "PBE0-D3(BJ)": -16.2, "r²SCAN-D4": -16.2, "ωB97M(2)": -17.8, "CCSD(T)": -16.3}, "spread_across_methods_in_powers_of_ten": 2.1, "in_ωB97M-V": {"set_by": "the products' parting", "ΔH_kJ_per_mol": 271, "log10_of_the_prefactor_of_exp(−ΔH/RT)_per_s": 14.2}}, "300 °C": {"log10_of_the_rate_per_s": {"ωB97M-V": -10.5, "PBE0-D3(BJ)": -11.0, "r²SCAN-D4": -11.0, "ωB97M(2)": -12.2, "CCSD(T)": -11.0}, "spread_across_methods_in_powers_of_ten": 1.7, "in_ωB97M-V": {"set_by": "the products' parting", "ΔH_kJ_per_mol": 272, "log10_of_the_prefactor_of_exp(−ΔH/RT)_per_s": 14.2}}, "400 °C": {"log10_of_the_rate_per_s": {"ωB97M-V": -6.9, "PBE0-D3(BJ)": -7.2, "r²SCAN-D4": -7.3, "ωB97M(2)": -8.3, "CCSD(T)": -7.3}, "spread_across_methods_in_powers_of_ten": 1.5, "in_ωB97M-V": {"set_by": "the products' parting", "ΔH_kJ_per_mol": 272, "log10_of_the_prefactor_of_exp(−ΔH/RT)_per_s": 14.2}}}, "species": [{"species": "WI", "name": "tungsten monoiodide", "formula": "IW", "spin": "sextet", "⟨S²⟩_in_ωB97M-V": 8.765, "spins_tried": ["doublet", "quartet", "sextet"], "starts_relaxed": {"by the learned potential": 30, "by DFT, until clearly higher": 3}, "in_PBE0-D3(BJ)": {"bonds_to_the_centre": [{"ligand": "I", "count": 1, "distances_Å": {"W–I": 2.604}, "bond_order": 1.07, "relaxed_force_constant_N_per_m": 179, "ligand's_intrinsic_charge_e": -0.34}], "centre's_charge_e": {"intrinsic": 0.34, "Bader": 0.46}, "centre's_intrinsic_spin_population": 4.97, "dipole_moment_D": 3.27, "highest_filled_level_eV": -5.92, "orbital_gap_eV": 3.07, "zero_point_energy_kJ_per_mol": 1.2, "entropy_at_298_K_J_per_mol_K": 285, "strongest_harmonic_infrared_bands_[cm⁻¹,km/mol]": [[201, 8]], "atoms_Å": "W 0.000 0.000 0.000; I -2.585 -0.088 -0.306"}}, {"species": "W", "name": "tungsten atom", "formula": "W", "spin": "septet", "⟨S²⟩_in_ωB97M-V": 12.004, "spins_tried": ["singlet", "triplet", "quintet", "septet"], "electronic_energies_of_other_low_spins_over_this_one_kJ_per_mol": {"quintet": {"ωB97M-V": 12.2, "PBE0-D3(BJ)": 60.3, "r²SCAN-D4": 61.1, "ωB97M(2)": 24.8}}, "in_PBE0-D3(BJ)": {"centre's_intrinsic_spin_population": 6.0, "dipole_moment_D": 0.0, "highest_filled_level_eV": -5.27, "orbital_gap_eV": 3.72, "zero_point_energy_kJ_per_mol": 0.0, "entropy_at_298_K_J_per_mol_K": 190, "atoms_Å": "W 0.000 0.000 0.000"}}, {"species": "I", "name": "iodine atom", "formula": "I", "smiles": "[I]", "spin": "doublet", "⟨S²⟩_in_ωB97M-V": 0.753}], "notes_on_the_results": {"doubts": ["In ωB97M-V the quintet of W is only 12 kJ/mol higher, which is too little to be sure of its spin."]}, "run_times": ["search over shapes, conformers and spins, with the learned potential OrbMol-v2 (2 atoms): 9 s on 4 vCPUs (Intel Xeon).", "PBE0-D3(BJ) relaxations and vibrations, in the DFT code, 3 runs (1 to 2 atoms): 6 to 503 s each on 4 vCPUs (AMD EPYC).", "single points in four functionals, with PBE0's charges and bond orders, in the DFT code, 4 runs (1 to 2 atoms): 7 to 121 s each on 4 vCPUs (AMD EPYC).", "PBE0 single points without and with spin–orbit coupling, in the DFT code, 3 runs (1 to 2 atoms): 4 to 35 s each on 4 vCPUs (AMD EPYC).", "CCSD(T) in a triple-zeta basis, and MP2 in a quadruple-zeta one, in the DFT code (2 atoms): 50 s on 8 vCPUs (AMD EPYC).", "CCSD(T) in a triple-zeta basis, and MP2 in a quadruple-zeta one, in the DFT code, 2 runs (1 atoms): 5 to 14 s each on 4 vCPUs (AMD EPYC).", "PBE0-D3(BJ) single points of the two unrelaxed fragments, in the DFT code (1 atoms): 11 s on 4 vCPUs (AMD EPYC)."]}